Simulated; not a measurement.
{"property": "binding energies and charge levels of a defect pair", "host": "β-Si₃N₄", "formula": "Si3N4", "space_group": "P6_3/m", "defect": "Al on a site of Si next to Hf on a site of Si", "symbol": "Al_Si–Hf_Si", "method": "The defects' values and the gaps are calculated by DFT, and not measured. The main ones are the hybrid HSE06's, with PBE0's and r²SCAN's beside them where those were obtained. The program is the DFT code, a plane-wave PAW code, at 420 eV, with one mean-value k-point in each supercell. In every functional the cell is held at r²SCAN's lattice, and the host's sites and the distances between them are r²SCAN's. At each charge r²SCAN relaxed many starts in the small cell (sites, bonds made or broken, spins and random moves), and the best of those in the main cell. HSE06 then relaxed the best few at the charges that might be stable, with further starts where a carrier might settle on one atom. PBE0, whose gap is wider, relaxed HSE06's lowest states again. Charged cells have Kumagai and Oba's correction (Phys. Rev. B 89, 195205), by our own code, with the static permittivity. Band edges are the perfect crystal's in the same functional, a hybrid's from a coarse mesh plus r²SCAN's change to a fine one, and they aren't shifted to the measured gap. As a check of the size, r²SCAN's lowest structures were relaxed again in the large cell. There is no spin–orbit coupling, dispersion term or vibrational energy. Each run's spin is collinear and fixed. Open shells with no net spin were tried only on dangling bonds in a covalent crystal, or where some moments had turned over by themselves. Holes on separate anions were mostly tried only with parallel spins, so their net spin is undecided.", "known_error": "Against 60 measured levels of pairs, most of them in Si and none a deep one in an oxide, this method's HSE06 missed by 0.09 eV on average and by at most 0.42, so close levels or spins may be in the wrong order, and 14 of the 60 came out metastable or at or beyond a band's edge. Against 18 measured binding energies HSE06 missed by 0.21 eV on average and by at most 0.74, nearly always binding too strongly. Other functionals' values weren't checked against measurements. Levels in wide-gap oxides and nitrides are probably less sure, since they move with the share of exact exchange. The large cell moved about 95% of r²SCAN's levels and bindings by 0.09 eV or less, though it tends to move a layered host's further. Searching 61 defects again, with three times the random moves, found a lower state in HSE06 for 5 of them, by 0.2 to 0.5 eV, and at 7 of 183 stable charges.", "definitions": "The two parts are nearest neighbours of their kinds of site, and an interstitial lies beside its partner or on an atom beside it. A binding energy is the separate parts' energy less the pair's, so it's positive where they attract. At a fixed charge the parts share it in the cheapest way that their counted states allow, which may leave a hole (h⁺) or an electron (e⁻) to the crystal. At a given Fermi level each has its own stable charge, and electrons come and go at that level. A neutral defect is the lowest of its neutral state and its charged ones with their carriers given to the crystal, at the band's edge or self-trapped. Each charge has the lowest sites, shape and spin that were found for it, so a level may join states on unlike sites. Levels are thermodynamic. Stable charges, structures and unlabelled values are HSE06's. A level at or just beyond an edge is of a localised state, and may lie inside the real gap, above all where HSE06's is too narrow. Another functional's values are for the same charges, from its own valence band, and may lie outside its own gap. They're left out where no such state was obtained in it, or its lowest isn't counted. A state isn't counted if a carrier has over 30% of its weight spread on the far half of the atoms, so shallow, hydrogen-like levels are missing, and such a donor or acceptor shows as charged across the gap. Nor is one in which the host breaks down at an extreme charge, by joining its anions with more holes than the parts bring or by further atoms leaving their sites, though most that have a milder charge's shape do count, as do most pairs with v_O at +2. Such states weren't searched in full. A state's energy is its cell's less the perfect cell's, with its electrons exchanged at the valence band's top and no reservoir for its atoms. Its nearest atoms are in Å from its middle. An atom's moment is the spin in its share of the cell, which can be a neighbour's dangling bond's. A small v is a vacancy.", "notes_with_values_in_HSE06_unless_they_name_another_method": ["Some of these results are doubtful; see the notes after them."], "band_gap_eV": {"HSE06": 5.78, "PBE0": 6.54, "r2SCAN": 4.99}, "binding_energies": {"at_fixed_charge": [{"reaction": "Al_Si(0) + Hf_Si(0) → Al_Si–Hf_Si(0)", "binding_eV": {"HSE06": 0.08, "PBE0": 0.08, "r2SCAN": 0.03, "r2SCAN_in_the_large_cell": 0.05}}, {"reaction": "Al_Si(-1) + Hf_Si(0) → Al_Si–Hf_Si(-1)", "binding_eV": {"HSE06": -0.03, "PBE0": -0.03, "r2SCAN": -0.03, "r2SCAN_in_the_large_cell": -0.05}}, {"reaction": "Al_Si(-1) + Hf_Si(-1) → Al_Si–Hf_Si(-2)", "binding_eV": {"HSE06": -0.53, "PBE0": -0.53, "r2SCAN": -0.52, "r2SCAN_in_the_large_cell": -0.53}}, {"reaction": "Al_Si(-1) + Hf_Si(-2) → Al_Si–Hf_Si(-3)", "binding_eV": {"HSE06": -0.83, "PBE0": -0.83, "r2SCAN": -0.83, "r2SCAN_in_the_large_cell": -0.86}}], "by_fermi_level_in_HSE06": [{"fermi_level": "the valence band's top", "reaction": "Al_Si(0) + Hf_Si(0) → Al_Si–Hf_Si(0)", "binding_eV": {"HSE06": 0.08}}, {"fermi_level": "mid-gap", "reaction": "Al_Si(-1) + Hf_Si(0) → Al_Si–Hf_Si(-1)", "binding_eV": {"HSE06": -0.03}}, {"fermi_level": "the conduction band's bottom", "reaction": "Al_Si(-1) + Hf_Si(-2) → Al_Si–Hf_Si(-3)", "binding_eV": {"HSE06": -0.83}}], "between_neutral_defects_in_HSE06": {"binding_eV": {"HSE06": 0.08}, "with_their_carriers_in_the_crystal": []}, "further_apart_in_r2SCAN": {"charge": -1, "about": "Some pairings beyond nearest neighbours, on the nearest pair's kinds of site, each relaxed once at its spin, with no search. A negative energy means that it's bound more strongly.", "pairings": [{"sites_apart_Å": 3.89, "energy_above_the_nearest_pair_eV": {"r2SCAN": -0.26}}]}}, "stable_charges_in_HSE06": [0, -1, -2, -3], "charge_transition_levels": [{"transition": "(0/-1)", "above_valence_band_eV": {"HSE06": 0.7, "PBE0": 1.08, "r2SCAN": 0.25, "r2SCAN_in_the_large_cell": 0.27}, "below_conduction_band_in_HSE06_eV": 5.07}, {"transition": "(-1/-2)", "above_valence_band_eV": {"HSE06": 5.23, "PBE0": 5.62, "r2SCAN": 4.57, "r2SCAN_in_the_large_cell": 4.59}, "below_conduction_band_in_HSE06_eV": 0.54}, {"transition": "(-2/-3)", "above_valence_band_eV": {"HSE06": 5.36, "PBE0": 5.74, "r2SCAN": 4.77, "r2SCAN_in_the_large_cell": 4.8}, "below_conduction_band_in_HSE06_eV": 0.42}], "parts_alone": {"Al_Si": {"stable_charges_in_HSE06": [0, -1], "charge_transition_levels": [{"transition": "(0/-1)", "above_valence_band_eV": {"HSE06": 0.59, "PBE0": 0.97, "r2SCAN": 0.18, "r2SCAN_in_the_large_cell": 0.17}, "below_conduction_band_in_HSE06_eV": 5.18}]}, "Hf_Si": {"stable_charges_in_HSE06": [0, -1, -2], "charge_transition_levels": [{"transition": "(0/-1)", "above_valence_band_eV": {"HSE06": 4.73, "PBE0": 5.12, "r2SCAN": 4.09, "r2SCAN_in_the_large_cell": 4.1}, "below_conduction_band_in_HSE06_eV": 1.04}, {"transition": "(-1/-2)", "above_valence_band_eV": {"HSE06": 5.06, "PBE0": 5.44, "r2SCAN": 4.46, "r2SCAN_in_the_large_cell": 4.47}, "below_conduction_band_in_HSE06_eV": 0.72}]}}, "states": [{"method": "HSE06", "charge": 0, "stable_for_fermi_levels_eV": [0.0, 0.7], "net_spin_μB": 1, "structure": "One Al lies on a 4-fold site of Si, with 4 N at 1.80 to 1.86 Å. One Hf lies on a 4-fold site of Si, with 5 N at 1.97 to 2.78 Å. Those two atoms are 3.09 Å apart. Its largest moments, in μB, are 0.68 on N.", "energy_eV": {"HSE06": -14984.595}, "of_which_Kumagai_Oba_correction_eV": 0, "nearest_atoms": ["Al -0.54 1.45 0.00", "Hf 0.54 -1.45 0.00", "N -0.51 2.32 1.56", "N -0.51 2.32 -1.57", "N -1.79 0.08 0.00", "N 1.07 0.50 0.00", "N -0.23 -2.07 -1.70", "N -0.23 -2.07 1.71", "N 2.39 -2.24 0.00"], "next_state_found": {"method": "HSE06", "higher_by_eV": {"HSE06": 0.18}, "net_spin_μB": 1, "structure": "One Al lies on a 4-fold site of Si, with 4 N at 1.80 to 1.90 Å. One Hf lies on a 4-fold site of Si, with 5 N at 1.96 to 2.82 Å. Those two atoms are 3.18 Å apart. Its largest moments, in μB, are 0.67 on N."}}, {"method": "HSE06", "charge": -1, "stable_for_fermi_levels_eV": [0.7, 5.23], "net_spin_μB": 0, "structure": "One Al lies on a 4-fold site of Si, with 4 N at 1.80 to 1.87 Å. One Hf lies on a 4-fold site of Si, with 5 N at 1.93 to 2.82 Å. Those two atoms are 3.01 Å apart.", "energy_eV": {"HSE06": -14983.891}, "of_which_Kumagai_Oba_correction_eV": 0.024, "nearest_atoms": ["Al -0.51 1.42 0.00", "Hf 0.51 -1.42 0.00", "N 1.00 0.45 0.00", "N -0.56 2.33 1.56", "N -0.56 2.33 -1.57", "N -1.85 0.12 0.00", "N -0.28 -2.01 1.73", "N -0.29 -2.01 -1.73", "N 2.35 -2.24 0.00"], "next_state_found": {"method": "HSE06", "higher_by_eV": {"HSE06": 0.03}, "net_spin_μB": 0, "structure": "One Al lies on a 4-fold site of Si, with 4 N at 1.82 to 1.85 Å. One Hf lies on a 4-fold site of Si, with 5 N at 1.95 to 2.85 Å. Those two atoms are 3.20 Å apart."}}, {"method": "HSE06", "charge": -2, "stable_for_fermi_levels_eV": [5.23, 5.36], "net_spin_μB": 1, "structure": "One Al lies on a 4-fold site of Si, with 4 N at 1.81 to 1.85 Å. One Hf lies 0.30 Å from a 4-fold site of Si, with 5 N at 2.01 to 2.74 Å. Those two atoms are 3.27 Å apart. Its largest moments, in μB, are 0.33 on Hf.", "energy_eV": {"HSE06": -14978.66}, "of_which_Kumagai_Oba_correction_eV": 0.444, "nearest_atoms": ["Al 0.17 -1.45 0.73", "Hf -0.17 1.45 -0.73", "N 0.09 -0.54 -0.83", "N 1.61 -2.59 0.74", "N -1.30 -2.56 0.74", "N 0.17 -0.50 2.31", "N -1.00 1.73 -2.54", "N -0.99 1.71 1.09", "N 1.79 1.97 -0.71"], "next_state_found": {"method": "HSE06", "higher_by_eV": {"HSE06": 0.07}, "net_spin_μB": 1, "structure": "One Al lies on a 4-fold site of Si, with 4 N at 1.78 to 1.86 Å. One Hf lies 0.31 Å from a 4-fold site of Si, with 5 N at 1.97 to 2.73 Å. Those two atoms are 2.98 Å apart. Its largest moments, in μB, are 0.32 on Hf."}}, {"method": "HSE06", "charge": -3, "stable_for_fermi_levels_eV": [5.36, 5.78], "net_spin_μB": 0, "structure": "One Al lies on a 4-fold site of Si, with 4 N at 1.81 to 1.85 Å. One Hf lies 0.31 Å from a 4-fold site of Si, with 5 N at 2.01 to 2.77 Å. Those two atoms are 3.27 Å apart.", "energy_eV": {"HSE06": -14973.303}, "of_which_Kumagai_Oba_correction_eV": 1.212, "nearest_atoms": ["Al 0.18 -1.45 0.73", "Hf -0.18 1.45 -0.73", "N 0.10 -0.55 -0.83", "N 1.62 -2.59 0.75", "N -1.29 -2.57 0.74", "N 0.21 -0.52 2.33", "N -0.95 1.70 -2.57", "N -0.95 1.67 1.12", "N 1.80 1.97 -0.71"], "next_state_found": {"method": "HSE06", "higher_by_eV": {"HSE06": 0.12}, "net_spin_μB": 0, "structure": "One Al lies on a 4-fold site of Si, with 4 N at 1.78 to 1.84 Å. One Hf lies 0.30 Å from a 4-fold site of Si, with 5 N at 1.98 to 2.87 Å. Those two atoms are 3.23 Å apart."}}, {"method": "HSE06", "charge": -4, "stable_for_fermi_levels_eV": null, "net_spin_μB": 1, "structure": "One Al lies on a 4-fold site of Si, with 4 N at 1.79 to 1.85 Å. One Hf lies 0.35 Å from a 4-fold site of Si, with 5 N at 2.01 to 2.88 Å and 1 Si at 2.61 Å. Those two atoms are 3.22 Å apart. Of the host's other atoms, these have drawn together: Si–N from 3.11 to 2.09 Å. Its largest moments, in μB, are 0.22 on Hf.", "energy_eV": {"HSE06": -14966.756}, "of_which_Kumagai_Oba_correction_eV": 2.397}, {"method": "HSE06", "charge": -5, "stable_for_fermi_levels_eV": null, "net_spin_μB": 0, "structure": "One Al lies on a 4-fold site of Si, with 4 N at 1.78 to 1.85 Å. One Hf lies 0.41 Å from a 4-fold site of Si, with 5 N at 2.05 to 2.86 Å and 2 Si at 2.63 to 2.64 Å. Those two atoms are 3.39 Å apart. Of the host's other atoms, these have drawn together: Si–Si from 3.00 to 2.42 Å. Of the host's other atoms, these have drawn apart: Si–N from 1.73 to 2.66 Å.", "energy_eV": {"HSE06": -14960.628}, "of_which_Kumagai_Oba_correction_eV": 3.909}], "search": {"charges_tried": [-5, -4, -3, -2, -1, 0, 1], "r2SCAN_relaxations_in_the_small_cell": 374, "r2SCAN_relaxations_in_the_main_cell": 45, "HSE06_relaxations": 27}, "host_crystal": {"lattice": "relaxed in r²SCAN", "primitive_cell_Å": ["0.0000 0.0000 -2.9056", "3.8027 -6.5865 0.0000", "-7.6055 0.0000 0.0000"], "atoms_Å": ["Si -4.0126 -3.9121 -2.1792", "Si 0.2099 -2.6744 -0.7264", "Si 1.3817 -5.4311 -0.7264", "Si -5.1844 -1.1554 -2.1792", "Si -2.2112 -1.5190 -2.1792", "Si -1.5916 -5.0676 -0.7264", "N -3.8027 -2.1955 -2.1792", "N 0.0000 -4.3910 -0.7264", "N -2.4278 -4.6168 -2.1792", "N -1.3750 -1.9697 -0.7264", "N -4.8211 -4.4109 -0.7264", "N 1.0184 -2.1756 -2.1792", "N 1.4094 -6.3806 -2.1792", "N -5.2121 -0.2059 -0.7264"], "static_permittivity_in_r2SCAN_xx_yy_zz": [7.7, 7.7, 7.7], "supercells": {"small": {"atoms": 84, "nearest_image_Å": 9.6}, "main": {"atoms": 168, "nearest_image_Å": 13.2, "matrix": [[0, 2, 1], [0, 1, -1], [-4, -1, 0]], "k_point": [0.105, -0.188, -0.292]}, "large": {"atoms": 336, "nearest_image_Å": 16.3}}}, "notes_on_the_results": {"notes_with_values_in_HSE06_unless_they_name_another_method": ["Al_Si–Hf_Si(-2) has more electrons than such parts usually hold, near the conduction band, so some may be the host's own.", "Al_Si–Hf_Si(-3) has more electrons than such parts usually hold, near the conduction band, so some may be the host's own.", "Hf_Si(-2) has more electrons than such parts usually hold, near the conduction band, so some may be the host's own.", "Hf_Si(-5) has a state in which atoms of the host have left their sites to take the further electrons, which isn't counted. It would lie under the more positive charges for a Fermi level above 5.63 eV.", "Hf_Si(-4) has a state in which atoms of the host have left their sites to take the further electrons, which isn't counted. It would lie under the more positive charges for a Fermi level above 5.66 eV."]}, "run_times": ["search of many r²SCAN relaxations, four at a time, in the small cell, 10 runs (84 atoms): 623 to 1,117 s each on 16 vCPUs (AMD EPYC, Intel Xeon).", "r²SCAN relaxation, in the main cell, 47 runs: 38 to 184 s each on 8 vCPUs (AMD EPYC, Intel Xeon).", "HSE06 band edges, in the primitive cell (14 atoms): 13 s on 32 vCPUs (AMD EPYC).", "r²SCAN band edges, in the primitive cell, 2 runs (14 atoms): 4 to 16 s each on 32 vCPUs (AMD EPYC).", "HSE06 relaxation, in the main cell, 28 runs: 5 to 15 s each on one H100.", "r²SCAN relaxation, in the large cell: 35 s on 32 vCPUs (AMD EPYC).", "r²SCAN relaxation, in the large cell, 4 runs: 5 to 9 s each on one H100.", "PBE0 relaxation, in the main cell, 5 runs: 5 to 9 s each on one H100.", "PBE0 band edges, in the primitive cell (14 atoms): 11 s on 32 vCPUs (AMD EPYC)."]}